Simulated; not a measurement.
{"formula": "Ca4Al2Si2O11", "space_group": "C2", "property": "point defect", "of": {"defect": "Li on Ca's site", "site": ["Ca", "2a", 0, 0, 0]}, "method": {"name": "HSE06 supercell at one k-point, with the atoms held where r²SCAN left them after a search in PBEsol, and corrected for its size", "program": "VASP 6.6.1, with our DFT code for the band gap and the permittivities, and pydefect 0.10.1 for the correction", "known_error": "Only two deep acceptors' levels were checked, which were 0.06 and 0.13 eV deeper than measured; it binds localised holes less deeply than our study in r²SCAN, by up to 2 eV in the widest gaps."}, "notes": ["Only the nearest neighbours are listed, so longer bonds may be left out.", "The remaining notes are on the crystal's structure and ground state.", "The gap in r²SCAN is typically 20 to 30% too narrow, by our tests."], "caution": "Some of these results are doubtful; see the notes after them.", "structure": {"cell": {"a": 9.146, "b": 5.206, "c": 9.125, "beta": 109.52}, "sites": [["Ca", "2a", 0, 0, 0], ["Ca", "2b", 0, 0.5685, 0.5], ["Ca", "4c", 0.2382, 0.5061, 0.2215], ["Al", "4c", 0.1277, 0.507, 0.8793], ["Si", "4c", 0.1095, 0.0157, 0.3389], ["O", "2a", 0, 0.5334, 0], ["O", "4c", 0.0163, 0.7931, 0.7535], ["O", "4c", 0.0203, 0.2893, 0.2812], ["O", "4c", 0.1662, 0.9541, 0.5193], ["O", "4c", 0.2249, 0.2251, 0.9906], ["O", "4c", 0.2483, 0.9957, 0.2622]], "relaxed_in": "r²SCAN", "starting_structure": "a calculated one from the Materials Cloud three-dimensional crystals database, as copied in the data set Massive Atomic Diversity"}, "values": {"host_band_gap_eV": 6.57, "stable_charges": [0, -1], "further_charges_may_be_stable": true, "transition_levels": [{"charges": "0/-1", "above_valence_band_eV": 0.81, "below_conduction_band_eV": 5.76}]}, "ground_state": {"method": "r²SCAN", "program": "our DFT code", "energy_above_hull_meV_per_atom": 34, "magnetic_order": "none"}, "notes_on_the_results": {"notes": ["Charges from +1 to −1 were calculated, in a supercell of 76 atoms whose images lie 10.4 Å apart. There, at one mean-value k-point, away from Γ, VASP relaxed 15 defect structures with PBEsol, and then, with r²SCAN, the best at each charge that the defect held. A relaxation stops, often at its first step in the second functional, once it is predicted to gain under 4 meV more in the first or 8 meV in the second, and that gain is counted. One that runs out of steps may have up to 50 meV left. The size correction (after Kumagai and Oba) uses a static permittivity of 11.6 to 19.1 by axis. Of three sites it is on the one that is lowest at a charge of −1, by 0.22 and 0.33 eV in PBEsol. Its other charges were started only there, and on another site its levels may differ.", "VASP then ran HSE06 on two of the defect's structures and on the perfect cell, with the atoms held. Those are the states that were stable in r²SCAN or might become so, and the hybrid hasn't tested any other charge. The valence-band top is the perfect cell's highest level, moved by r²SCAN's step from its k-point to the true top, and the gap of 6.6 eV is HSE06's by our DFT code.", "As the Fermi level rises through the gap, the defect's charge goes from 0 to −1. (0/−1) lies 0.81 eV above the valence-band top and 5.76 eV below the conduction-band bottom. No positive state was found to be stable in the gap (but no starting structure put a second hole into the first one's distortion).", "Counting from the valence-band top, the study from r²SCAN's energies, in the same gap, has (0/−1) at 1.41 eV. That study's energy at a charge of 0 isn't plain r²SCAN's, whose self-interaction tends to spread a carrier. The trapped hole's energy is taken from its orbital, as calculated in the same structure without that carrier.", "At a charge of −1, it has 5 O at 2.09 to 2.43 Å and 2 Si at 2.93 to 2.99 Å, where Ca had 10 O at 2.39 to 2.87 Å and 2 Si at 2.92 Å (of which 5 O are now 2.81 to 3.31 Å away), and lies 0.7 Å off the site. At a charge of 0, with one unpaired electron and 61% of the atoms' spin on one O, it has 5 O at 2.02 to 2.50 Å and 2 Si at 2.92 to 3.01 Å, where Ca had 10 O at 2.39 to 2.87 Å and 2 Si at 2.92 Å (of which 5 O are now 2.75 to 3.33 Å away), and lies 0.8 Å off the site.", "With self-interaction taken out, the study in r²SCAN traps a hole 1.41 eV from the valence-band top, at a charge of 0. Methods can differ by half an eV or more on such a carrier, even on one structure.", "HSE06 often makes so wide a gap too narrow, by a few tenths of an eV or, in the widest, by over 2 eV, so levels may lie further from one edge or both than is given, and one just inside the true gap may be missed."]}, "run_times": {"this_property": ["Our DFT code, r²SCAN single point (19 atoms, 64 k-points): 16 s on 4 vCPUs (AMD EPYC).", "Our DFT code, HSE06 single point with band energies (19 atoms, 24 k-points, bands at 1 k-point): 52 s on 16 vCPUs (AMD EPYC).", "Our DFT code, r²SCAN single point with band energies (19 atoms, 98 k-points, bands at 4 k-points): 20 s on 4 vCPUs (AMD EPYC).", "Our DFT code, r²SCAN DFPT Γ-point phonons, permittivity and Born charges with their ground state (19 atoms, 64 k-points, further k-points of its own for the field's response): 36 s on 16 vCPUs (AMD EPYC).", "pydefect, finite-size charge corrections, 32 runs: 2 to 5 s each on 4 vCPUs, summing to 87 s.", "Its runs, timed or not, include those on the perfect crystal, and the semilocal search for the defect's structures."]}}